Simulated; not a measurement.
{"formula": "Bi", "space_group": "C2/m", "property": "surface energy and work function", "of": {"face": "(1 0 0)", "termination": "Bi, with Bi at 0.11 Å beneath it as cut"}, "method": {"name": "r²SCAN+rVV10 on a slab", "program": "dft", "known_error": "In our r²SCAN tests, work functions were 0.2 eV too low on average and up to 0.7 (37 faces of 16 crystals), and five elements' mean surface energies within 21% of measurement; compounds' are untested."}, "notes": ["The surface stress is rough: in our test on one face of a metal, it went from 0.8 to 1.9 N/m with the mesh and the thickness.", "The cut breaks 4.8 Bi–Bi (3.10 Å) bonds per nm², besides 4.8 Bi–Bi (3.58 Å) contacts, for the two new faces together.", "The slab is bare and stoichiometric. A learned potential (PET-OMat) chose its cut and starting positions, from which r²SCAN+rVV10 relaxed it, with its middle held. A reconstruction may have been missed, and no other thickness was tried.", "The values leave out spin–orbit coupling."], "caution": "Some of these results are doubtful; see the notes after them.", "structure": {"cell": {"a": 6.79, "b": 6.233, "c": 3.318, "beta": 109.23}, "sites": [["Bi", "4i", 0.2411, 0, 0.1223]], "relaxed_in": "r²SCAN+rVV10", "starting_structure": "a calculated one from the Materials Project", "slab": {"atoms": 10, "thickness_A": 16.0, "surface_cell": {"a": 3.32, "b": 6.23, "gamma": 90.0}}}, "values": {"surface_energy_J_per_m2": 0.46, "work_function_eV": 4.06, "tensile_surface_stress_averaged_over_directions_N_per_m": 0.2, "outer_atoms_move_out_from_slab_middle_A": {"Bi": -0.19}}, "measured": ["Measured on Bi (phase not stated): mean surface energy 0.55 J/m² (523 K).", "Measured on Bi (phase not stated): mean surface energy 0.55 J/m² (523 K, approximate value).", "Measured on Bi (phase not stated): mean surface energy 0.501 J/m² (509 to 518 K).", "Measured on Bi (R-3m): work function 4.17 eV (mean of literature values, contact potential).", "Measured on Bi (α-As type, R-3m): work function 4.3 eV.", "Measured on Bi (A7, R-3m): work function 4.28 eV (thermionic)."], "ground_state": {"method": "r²SCAN+rVV10", "program": "dft", "energy_above_hull_meV_per_atom": 66, "magnetic_order": "none"}, "notes_on_the_results": {"notes": ["Relaxing moves Bi atoms by up to 1.0 Å, so the values are of a face that has rearranged, and may no longer end as it was cut.", "The remaining notes are on the crystal's structure and ground state.", "Started from a learned potential's guess instead, DFT relaxes the crystal into another form, with space group Pm-3m and 33.80 Å³ per atom, which is 13 meV per atom lower.", "Another structure of this formula, a measured one (COD 9009658) in space group R-3m, lies 66 meV per atom below the crystal."]}, "run_times": {"this_property": ["The learned potential PET-OMat, first guess at the structure, which DFT may not use (2 atoms): 29 s on 4 vCPUs (AMD EPYC).", "The learned potential PET-OMat, screening and relaxations of candidate slabs, 3 runs (at most 112 atoms): from 36 s (1 face) to 94 s (12 faces) on 16 vCPUs (AMD EPYC), summing to 2.9 min.", "r²SCAN+rVV10 relaxation in a fixed cell, 3 runs (cell with vacuum): from 22 s (10 atoms, 64 k-points, 6 steps) to 78 s (8 atoms, 88 k-points, 10 steps) on 16 vCPUs (Intel Xeon), summing to 2.6 min.", "r²SCAN+rVV10 single point, 3 runs (cell with vacuum): from 14 s (10 atoms, 144 k-points) to 31 s (8 atoms, 204 k-points) on 16 vCPUs (Intel Xeon), summing to 62 s.", "r²SCAN+rVV10 single point, 3 runs (2 atoms): from 32 s (3,024 k-points) to 56 s (3,213 k-points) on 4 vCPUs (Intel Xeon), summing to 2.4 min.", "Together these used 1.9 vCPU-hours.", "These runs were for 3 cuts of its faces together."]}}